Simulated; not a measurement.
{"formula": "Sr2Pb3", "space_group": "P4/mbm", "property": "electron–phonon coupling and superconductivity", "method": {"name": "Harmonic phonons and their coupling to the electrons by linear response in PBEsol, with spin–orbit coupling, and then the isotropic Eliashberg equations, with an assumed μ* of 0.13, the conventional value (arXiv:cond-mat/9604124), which we take at the phonons' root mean square energy", "program": "dft", "known_error": "In our tests on 11 heavy superconductors it gave 0.4 to 3.4 times the measured transition temperatures, and typically 0.8 times."}, "notes": ["The mesh of phonons stands for a supercell 12 Å wide. The electrons' smearing of 0.4 eV, with which the phonons were calculated, can hide a weak charge-density wave. For the sums over the Fermi surface, the phonons and their coupling were interpolated onto a much denser mesh.", "Our own script gets the gap at 0 K, which is Δ and not 2Δ, from the isotropic transition by Mitrović's fit, the coherence length from that gap, and the penetration depth from λ and the plasma energy, as means over directions for a crystal without defects.", "It's in PBEsol since we don't run r²SCAN's linear response with spin–orbit coupling."], "caution": "Some of these results are doubtful; see the notes after them.", "structure": {"cell": {"a": 8.368, "c": 4.987}, "sites": [["Sr", "4g", 0.1731, 0.6731, 0], ["Pb", "2b", 0, 0, 0.5], ["Pb", "4h", 0.3715, 0.8715, 0.5]], "relaxed_in": "r²SCAN", "starting_structure": "a measured one from the Crystallography Open Database"}, "values": {"electron_phonon_coupling_lambda": 0.64, "lambda_by_the_element_that_moves": {"Sr": 0.15, "Pb": 0.5}, "three_lowest_branches_share_of_lambda_percent": 33, "most_strongly_coupled_share_of_the_zone_that_gives_half_of_lambda_percent": 47, "superconducting_temperature_K": 1.1, "superconducting_temperature_at_other_mu_star_K": {"0.10": 1.6, "0.16": 0.75}, "superconducting_temperature_anisotropic_K": 1.1, "superconducting_temperature_by_mcmillans_formula_K": 1.3, "superconducting_temperature_by_allen_and_dynes_formula_K": 1.3, "superconducting_gap_meV": 0.17, "gap_spread_percent": 26, "london_penetration_depth_nm": 84, "coherence_length_nm": 360, "sommerfeld_coefficient_with_phonon_enhancement_mJ_per_K2_per_mol_of_formula_units": 9.3, "states_of_both_spins_at_fermi_level_per_eV_per_atom": 0.48, "plasma_energy_eV": 3.0, "root_mean_square_fermi_speed_1e6_m_per_s": 0.5, "coupling_weighted_logarithmic_mean_phonon_energy_meV": 5.3, "coupling_weighted_root_mean_square_phonon_energy_meV": 6.8, "lambda_times_mean_square_phonon_energy_meV2": 30, "phonon_energy_below_which_half_of_lambda_lies_meV": 4.8, "highest_phonon_energy_meV": 16}, "ground_state": {"method": "r²SCAN", "program": "dft", "energy_above_hull_meV_per_atom": 11, "magnetic_order": "none"}, "notes_on_the_results": {"notes": ["The values aren't for the structure given, but for the one to which it relaxes again in PBEsol without spin–orbit coupling, where its volume is 3.3% smaller.", "The anisotropic transition temperature is from equations that let the gap vary over the Fermi surface, and follow the density of states away from the Fermi level. At a quarter of that temperature, the middle 90% of the states at the Fermi level have gaps of 0.15 to 0.20 meV, a spread of 26% of their mean.", "With an eighth of the points on the mesh for the Fermi surface, λ comes out 3% higher, and the transition within 0.1 K. The full mesh's density of states is within 3% of the converged one. The phonons' own mesh wasn't refined. At q = (0.5, 0, 0), q = (0.5, 0, 0.5), q = (0.5, 0.5, 0) and q = (0.5, 0.5, 0.5) in the reciprocal axes of the cell that is given, where a distortion would double the primitive cell, the phonons are merely interpolated, so an instability there could be missed."]}, "run_times": {"this_property": ["PBEsol single point, 2 runs (10 atoms): 8 s (24 k-points) and 13 s (250 k-points) on 4 vCPUs (Intel Xeon).", "PBEsol relaxation (10 atoms, 128 k-points, 5 steps): 18 s on 4 vCPUs (Intel Xeon).", "PBEsol+SOC DFPT electron–phonon coupling with its ground state, Boltzmann resistivity and Eliashberg equations (10 atoms, 108 k-points, 4-point q-mesh, 2,048-point fine k- and q-mesh): 99 min on 60 vCPUs (Intel Xeon).", "Together these used 99 vCPU-hours."]}}